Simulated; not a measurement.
{"formula": "SnSiF6", "space_group": "Fm-3m", "property": "Seebeck coefficient against doping and temperature", "of": {"carriers": "holes"}, "method": {"name": "Boltzmann equation at a constant relaxation time, on r²SCAN's bands with spin–orbit coupling", "program": "The DFT code and BoltzTraP2 26.3.1", "known_error": "In our only tests with gaps over 1 eV in r²SCAN, on three oxides and TiCoSb, whose gaps reach 2.2 eV, it fell short of all 14 measured coefficients, typically by a third."}, "notes": ["BoltzTraP2 interpolated the bands from 81 k-points that symmetry leaves distinct, and misses further points near the edges by about 1 meV.", "Each mass is that of one parabolic band with as many holes and the same conductivity or Seebeck coefficient.", "While one sign of carrier conducts, the coefficient depends on how the relaxation time changes with energy, and not on its length. The second set of values has scattering in proportion to the density of states, which in doped crystals missed measurements by more, nearly always falling short, and sometimes had the wrong sign.", "Doping only moves the Fermi level in the static crystal's bands, which is crude at 10²¹ per cm³. Phonon drag and polarons are left out, and whether the crystal can be so doped or so heated isn't calculated.", "The remaining notes are on the crystal's structure and ground state.", "The gap of a halide in r²SCAN is typically 25 to 35% too narrow, by our tests."], "caution": "Some of these results are doubtful; see the notes after them.", "structure": {"cell": {"a": 8.188}, "sites": [["Sn", "4a", 0, 0, 0], ["Si", "4b", 0.5, 0.5, 0.5], ["F", "24e", 0.293, 0, 0]], "relaxed_in": "r²SCAN", "starting_structure": "a calculated one from the Alexandria database"}, "values": {"net_doping_per_cm3": [1e+18, 1e+19, 1e+20, 1e+21], "seebeck_coefficient_microvolt_per_K": {"300 K": [771, 573, 374, 174], "600 K": [813, 614, 416, 214], "900 K": [832, 633, 435, 233]}, "seebeck_coefficient_with_scattering_by_density_of_states_microvolt_per_K": {"300 K": [777, 579, 382, 190], "600 K": [837, 639, 441, 242], "900 K": [872, 673, 475, 276]}, "conductivity_over_relaxation_time_1e18_per_ohm_m_s": {"300 K": [0.0099, 0.099, 0.99, 9.7], "600 K": [0.0093, 0.093, 0.92, 9.1], "900 K": [0.0087, 0.087, 0.87, 8.6]}, "fermi_level_below_the_valence_band_top_eV": {"300 K": [-0.18, -0.12, -0.06, 0.01], "600 K": [-0.39, -0.27, -0.15, -0.02], "900 K": [-0.62, -0.44, -0.26, -0.07]}, "conductivity_mass_in_electron_masses": {"300 K": [2.9, 2.9, 2.9, 2.9], "600 K": [3.0, 3.0, 3.0, 3.1], "900 K": [3.2, 3.2, 3.2, 3.3]}, "seebeck_mass_in_electron_masses": {"300 K": [8.6, 8.6, 8.5, 7.6], "600 K": [5.9, 5.9, 5.9, 5.4], "900 K": [4.6, 4.6, 4.5, 4.2]}, "highest_power_factor_over_relaxation_time_1e10_W_per_m_K2_s": {"300 K": 29, "600 K": 42, "900 K": 47}, "doping_at_that_power_factor_per_cm3": {"300 K": 9e+20, "600 K": 1e+21, "900 K": 1e+21}, "seebeck_coefficient_at_that_power_factor_microvolt_per_K": {"300 K": 181, "600 K": 214, "900 K": 233}, "gap_of_these_bands_eV": 5.25}, "ground_state": {"method": "r²SCAN", "program": "dft", "energy_above_hull_meV_per_atom": 58, "magnetic_order": "none"}, "notes_on_the_results": {"notes": ["The bands have a gap of 5.25 eV, against a gap of 5.32 eV without spin–orbit coupling.", "Within 0.3 eV of their top, the valence bands have maxima at W (6 valleys). Valleys with a barrier of under 15 meV between them count as one.", "The highest power factor is sought among the dopings of 10¹⁷ to 10²¹ per cm³ that give the coefficient the carriers' own sign, and leave the Fermi level within 0.5 eV of the gap. At 600 and 900 K it is still rising at one of those limits.", "The remaining notes are on the crystal's structure and ground state.", "The crystal lies 58 meV per atom above another structure of this formula, one built by analogy with a form of SnGeF₆, in space group C2/c."]}, "run_times": {"this_property": ["r²SCAN+SOC single point with band energies (8 atoms, 4×4×4 k-mesh, bands at 20 k-points): 16 s on 4 vCPUs (Intel Xeon).", "r²SCAN+SOC single point with band energies (8 atoms, 4×4×4 k-mesh, bands at 101 k-points): 5 s on 16 vCPUs (AMD EPYC).", "BoltzTraP2, band interpolation and Boltzmann transport (8 atoms, 3 bands, 81 irreducible k-points): 2 s on 4 vCPUs (AMD EPYC).", "BoltzTraP2, band interpolation and search for valleys (8 atoms, 3 bands, 81 irreducible k-points): 1 s on 4 vCPUs (AMD EPYC).", "Together these used 2.6 vCPU-minutes."]}}